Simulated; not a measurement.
{"formula": "ScAl", "space_group": "Pm-3m", "property": "plasma frequency and Fermi velocity", "method": {"name": "r²SCAN", "program": "The DFT code and BoltzTraP2 26.3.1", "known_error": "In our tests on 28 metals, its plasma frequencies missed the measured ones by 13% in the median and were mostly too high, most of all in the magnets Fe and FeSn, at 1.7 and 2.6 times the measured."}, "notes": ["BoltzTraP2 interpolated the bands from 182 irreducible k-points. The sums over the Fermi surface are at 300 K, without spin–orbit coupling. The plasma frequency is Drude's, unscreened. All electrons are taken to have one mean free path λ, which isn't calculated. Correlations that make electrons heavier are left out.", "The remaining notes are on the crystal's structure and ground state.", "A real form can lie above another if it is made at high pressure or temperature. DFT can also misrank two forms, as r²SCAN puts rutile above anatase, and hcp Co above bcc."], "caution": "The crystal's structure or ground state is in some doubt; see the notes after the results.", "values": {"plasma_frequency_eV": 3.67, "rms_fermi_velocity_1e5_m_per_s": 5.25, "resistivity_times_mean_free_path_1e-16_ohm_m2": 19.6}, "structure": {"cell": {"a": 3.37}, "sites": [["Sc", "1a", 0, 0, 0], ["Al", "1b", 0.5, 0.5, 0.5]], "relaxed_in": "r²SCAN", "starting_structure": "a calculated one from the Materials Project"}, "ground_state": {"method": "r²SCAN", "program": "dft", "energy_above_hull_meV_per_atom": 7, "magnetic_order": "none"}, "notes_on_the_results": {"notes": ["The remaining notes are on the crystal's structure and ground state.", "The crystal lies 7 meV per atom above another structure of this formula, one from OQMD in space group Pbam."]}, "run_times": {"this_property": ["r²SCAN single point with band energies, 3 runs (2 atoms, 1,024 k-points): from 1 s (bands at 85 k-points) to 1 s (bands at 320 k-points) on 4 vCPUs (AMD EPYC), summing to 3 s.", "BoltzTraP2, band interpolation and Boltzmann transport, 2 runs (2 atoms, 2 bands): 6 s (85 irreducible k-points) and 6 s (182 irreducible k-points) on 4 vCPUs (AMD EPYC).", "Together these used 60 vCPU-seconds."]}}